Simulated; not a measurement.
{"formula": "NaTlCdF6", "space_group": "P4_2nm", "property": "effective masses", "method": {"name": "r²SCAN without spin–orbit coupling or phonons, as the bare bands' conductivity masses, averaged over each edge's carriers at 300 K", "program": "The DFT code and BoltzTraP2 26.3.1", "known_error": "We have no test on bands as narrow as its holes', whose masses depend strongly on the functional, and whose real carriers often hop as small polarons, while in our tests the electrons' masses of 12 semiconductors were 8% off HSE06's."}, "notes": ["A carrier's mass is the harmonic mean over directions.", "The distance to the next band is the least at one k-point, among the states within 0.1 eV of the edge.", "Spin–orbit coupling on its heavy atoms can change the masses markedly.", "Coordinates of k are in the reciprocal axes of the conventional cell.", "The remaining notes are on the crystal's structure and ground state.", "The gap of a halide in r²SCAN is typically 25 to 35% too narrow, by our tests."], "structure": {"cell": {"a": 5.107, "c": 10.48}, "sites": [["Na", "2a", 0, 0, 0], ["Tl", "2a", 0, 0, 0.334], ["Cd", "2a", 0, 0, 0.6666], ["F", "4c", 0.1892, 0.1892, 0.4963], ["F", "4c", 0.1939, 0.1939, 0.1747], ["F", "4c", 0.1997, 0.1997, 0.8298]], "relaxed_in": "r²SCAN", "starting_structure": "a calculated one from the Alexandria database"}, "values": {"electron_mass_mₑ": 0.59, "electron_masses_by_direction_mₑ": {"in the ab plane": 0.6, "along c": 0.56}, "electron_density_of_states_mass_mₑ": 0.58, "effective_density_of_conduction_states_at_300_K_per_cm3": 1.1e+19, "conduction_bottom_at": "Γ", "distance_to_the_next_conduction_band_eV": 0.94, "hole_mass_mₑ": 3.1, "hole_masses_by_direction_mₑ": {"in the ab plane": 2.5, "along c": 6.8}, "hole_density_of_states_mass_mₑ": 12, "effective_density_of_valence_states_at_300_K_per_cm3": 9.9e+20, "valence_top_at": "near k = (0.23, 0.23, 0)", "distance_to_the_next_valence_band_eV": 0.0}, "ground_state": {"method": "r²SCAN", "program": "dft", "energy_above_hull_meV_per_atom": 25, "magnetic_order": "none"}, "run_times": {"this_property": ["r²SCAN single point with band energies, 2 runs (18 atoms, 75 k-points): 13 s (bands at 1 k-point) and 23 s (bands at 30 k-points) on 4 vCPUs (Intel Xeon).", "r²SCAN single point with band energies, 5 runs (18 atoms, 75 k-points): from 11 s (bands at 77 k-points) to 27 s (bands at 320 k-points) on 16 vCPUs (AMD EPYC), summing to 85 s.", "BoltzTraP2, band interpolation and Boltzmann transport (18 atoms, 5 bands, 493 irreducible k-points): 11 s on 4 vCPUs (Intel Xeon).", "Together these used 26 vCPU-minutes."]}}